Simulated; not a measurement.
{"formula": "Sr2NiCuSn4", "space_group": "Amm2", "property": "Mössbauer parameters", "of": {"nucleus": "119Sn"}, "method": {"name": "r²SCAN", "program": "dft", "known_error": "In our tests its isomer shifts missed 27 measured ones by 0.12 mm/s on average, and its splittings were typically a quarter off, and too large for tin(II)."}, "notes": ["The parameters are for atoms at rest. Velocities are for the γ ray of 23.87 keV. The splitting has the sign of eQVzz, for the excited level's tabulated quadrupole moment Q of −132 mb (Stone, IAEA, INDC(NDS)-0833, 2021). A site's number counts its element's sites in the structure's order.", "The isomer shift is against CaSnO₃ or SnO₂, from the density at the nucleus by a straight line that is fitted to the measured shifts of 27 sites. How well it ranks similar crystals hasn't been tested.", "Spin–orbit coupling is left out, which can move the gradients at and beside Sn. In our tests it moved some heavy elements' by next to nothing, and Bi's in Bi₂Se₃ by over half.", "Where the asymmetry is near 1, the signs and Vzz's axis say little."], "structure": {"cell": {"a": 4.527, "b": 4.613, "c": 19.057}, "sites": [["Sr", "2a", 0, 0, 0], ["Sr", "2b", 0.5, 0, 0.2188], ["Ni", "2a", 0, 0, 0.7918], ["Cu", "2b", 0.5, 0, 0.4347], ["Sn", "2a", 0, 0, 0.3588], ["Sn", "2a", 0, 0, 0.6591], ["Sn", "2b", 0.5, 0, 0.5691], ["Sn", "2b", 0.5, 0, 0.8579]], "relaxed_in": "r²SCAN", "starting_structure": "a calculated one from the Open Quantum Materials Database"}, "values": {"sites": {"Sn1": {"isomer_shift_mm_per_s": 1.91, "quadrupole_splitting_mm_per_s": 1.39, "Vzz_1e21_V_per_m2": -16.0, "asymmetry": 0.53, "Vzz_axis": "along c"}, "Sn2": {"isomer_shift_mm_per_s": 2.0, "quadrupole_splitting_mm_per_s": -0.58, "Vzz_1e21_V_per_m2": 6.69, "asymmetry": 0.5, "Vzz_axis": "along a"}, "Sn3": {"isomer_shift_mm_per_s": 1.96, "quadrupole_splitting_mm_per_s": -0.64, "Vzz_1e21_V_per_m2": 7.67, "asymmetry": 0.11, "Vzz_axis": "along a"}, "Sn4": {"isomer_shift_mm_per_s": 1.94, "quadrupole_splitting_mm_per_s": 1.52, "Vzz_1e21_V_per_m2": 16.0, "asymmetry": 0.97}}, "mean_isomer_shift_mm_per_s": 1.95}, "ground_state": {"method": "r²SCAN", "program": "dft", "energy_above_hull_meV_per_atom": 0, "magnetic_order": "none"}, "notes_on_the_results": {"notes": ["At Sn4 the asymmetry is so near 1 that the quadrupole splitting and Vzz have no sign.", "By Löwdin's projections, Sn1's valence shell holds 1.42 s and 2.90 p electrons, of which the p orbital along the axis of Vzz holds 1.14 electrons, and the two across it 0.88 each on average; Sn3's valence shell holds 1.34 s and 2.94 p electrons, of which the p orbital along the axis of Vzz holds 0.86 electrons, and the two across it 1.04 each on average; Sn4's valence shell holds 1.42 s and 2.88 p electrons, of which the p orbital along the axis of Vzz holds 0.84 electrons, and the two across it 1.02 each on average. These counts move charge from anions to cations, so they compare only between sites with like neighbours, and to about 0.03 electron. In our tests such counts followed large changes of a gradient, but not always those of about 10%. In a few test crystals an s electron was worth about +3.6 mm/s of shift, and a p electron −0.4."]}, "run_times": {"this_property": ["r²SCAN single point with electric field gradients, 2 runs (8 atoms): 28 s (1,008 k-points) and 35 s (1,944 k-points) on 16 vCPUs (AMD EPYC).", "r²SCAN single point (8 atoms, 448 k-points): 61 s on 4 vCPUs (AMD EPYC).", "Together these used 21 vCPU-minutes."]}}